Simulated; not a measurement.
{"formula": "CdGeAs2", "space_group": "I-42d", "property": "the gap in a hybrid made for molecules, with unscreened exchange at long range", "method": {"name": "a long-range corrected hybrid, starting from the crystal as relaxed in r²SCAN+rVV10", "program": "dft", "settings": {"hybrid": "LC-wPBE"}, "run_in": "LC-ωPBE", "as_run": ["The DFT code calculated the crystal as relaxed in r²SCAN+rVV10, with no atom moved, in LC-ωPBE, which has no exact exchange at short range and 100% at long range, on PBE."], "in_general": "CAM-B3LYP (Yanai et al., 2004) and LC-ωPBE (Vydrov and Scuseria, 2006) lack a crystal's screening. Spin–orbit coupling and zero-point motion are left out. Allowing for those, in our tests CAM-B3LYP's gaps were 1 to 3 eV too wide in semiconductors and main-group oxides, and LC-ωPBE's 4 to 5, reaching 5 and 7 with partly filled d shells. CAM-B3LYP was within about 1 eV in alkali halides and alkaline-earth fluorides. The DFT code gives the levels and the moments. Our own scripts find the band edges, taking levels between the k-mesh's points from a like hybrid of shorter range."}, "notes": ["The DFT code calculated the crystal as relaxed in r²SCAN+rVV10, with no atom moved, in LC-ωPBE, which has no exact exchange at short range and 100% at long range, on PBE."], "values": {"band_gap_by_LC-ωPBE_in_eV": 4.66}, "structure": {"cell": {"a": 5.956, "c": 11.243}, "sites": [["Cd", "4a", 0, 0, 0], ["Ge", "4b", 0, 0, 0.5], ["As", "8d", 0.2784, 0.25, 0.125]], "relaxed_in": "r²SCAN+rVV10", "starting_structure": "a calculated one from the Materials Project"}, "notes_on_the_results": {"notes": ["Band gap (LC-ωPBE): 4.66 eV, direct, at Γ. r²SCAN+rVV10's own gap is 0.16 eV, and direct."]}, "run_times": {"this_calculation": ["LC-ωPBE single point (8 atoms, 75 k-points): 30 s on 16 vCPUs (AMD EPYC)."]}}